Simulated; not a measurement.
{"step": "CH3CH(CH3)NCHCNC(CH3)CH3* + O* → CH3CH(CH3)NCHCNC(CH2)CH3* + OH*", "face": "Ni(111)", "about": "Part of a network of reactions for the thermal atomic layer deposition of Ni on itself. The slab was cut from the crystal at rev-vdW-DF2's lattice (a = 3.497 Å), and is 6.1 Å thick, with its lowest 50% of atoms held. It's a magnet in rev-vdW-DF2, with up to 0.7 μB on an atom, and the learned potentials that proposed its structures take no spin. In rev-vdW-DF2's tests of this slab with Cl, CO and an adatom, a finer k-mesh than the energies' moved an energy of adsorption by up to 0.01 eV (0.8%), a wider cell (where the site was the same) by 0.007 eV (0.4%), and more held layers by 0.01 eV (0.6%), where the percentages are of those energies' mean size. r²SCAN+rVV10 makes the clean slab a stronger magnet than rev-vdW-DF2 does (0.81 μB an atom against 0.65), and can stand apart on it: counted from CH₄ and H₂, it puts a C atom 0.48 eV higher, against at most 0.13 on the pure metals without spin.", "method": "Plane-wave PAW DFT in our DFT code. rev-vdW-DF2 made the structures and vibrations, from starts that learned potentials proposed, and r²SCAN+rVV10, optB88-vdW and RPBE are single points on those structures. optB88-vdW is close kin to rev-vdW-DF2, so their agreement shows little, and RPBE has no dispersion, so it binds large fragments too weakly. A star marks what is adsorbed. Each fragment is alone in its cell on a clean face, where a film that grows is crowded and rough. Energies are electronic, with no zero-point energy unless they say so. The slab is Ni100, with its lowest 50 atoms held, in a cell of 1.32 nm² by 25 Å, with a dipole correction. Its k-mesh is 2×2 shifted for structures and 2×2 shifted for energies, which are extrapolated from a Gaussian smearing of 0.2 eV. Each energy had a search for lower electronic states. rev-vdW-DF2's also tested for a magnet, and the other methods have spin only where it found one. Wavenumbers are with the slab held still, so by the reduced mass the stretch of a bond to one of its atoms is too low, by up to about half where that atom is much the lighter. Reactants and products are each at their lowest found, and apart, from runs that aren't among those timed here. Atoms count as bonded within 1.22 times the sum of their covalent radii plus 0.1 Å, and hollows of different stacking aren't told apart.", "search": "The learned potential PET-MAD began 18 scans and 40 guesses with the bonds half made, and refined the lowest, which it also tried at 24 other places. Another learned potential climbed from 32 copies of the lowest tops. DFT tried 3 of the lowest paths, and a lower one may exist. Moves between sites and conformers are taken to be faster than the step. One calculator jumped between all these structures, which is the likely cause of any warning on its trajectory's energy.", "known_errors": ["Against 15 barriers of small molecules on Ru, Rh, Ir and NiAl, derived from measurements (three are those of functionals that match molecular beams, one of them RPBE), the mean absolute error was 0.41 eV (46% of the mean size) in rev-vdW-DF2, 0.50 (55%) in r²SCAN+rVV10, 0.35 (39%) in optB88-vdW and 0.16 (18%) in RPBE. On average rev-vdW-DF2 put the 7 from the gas 0.56 eV (77%) too low, the 5 splittings on the surface 0.29 eV (31%) too low and the 3 recombinations 0.28 eV (22%) too high. In rev-vdW-DF2, 29 differences between them of over 0.2 eV (0.87 on average) were 58% off, and 86% had the right sign. So rev-vdW-DF2 missed our pass mark (0.2 eV and 25%, with differences under 50% off and 85% right in sign). RPBE met it. Trends between faces are barely tested. No measured case had a halogen, a precursor or a large ligand, or was on Mo or a silicide.", "A random 162 steps were searched again on PET-MAD alone, about three times as hard and from another seed. In rev-vdW-DF2 its top was over 0.1 eV lower (about 14% of a typical barrier) in 24, and that much higher in 11. Only 10 of the lower ones were converged saddles that lead to the products, and those were at most 0.5 eV lower.", "As a test of the program alone, VASP made r²SCAN+rVV10 single points on the same structures for 1099 steps of smaller fragments without spin. Its barriers differed from our DFT code's by a mean 0.004 eV (0.6% of their mean size), and by at most 0.03."], "outcome": "The top is a saddle that was converged on DFT's forces, with a negative curvature along its mode. DFT relaxations from its two sides gave the structures before and after it. Those could stop at 0.05 eV/Å, so either may be a shelf and no true minimum.", "top_above_the_reactants_eV": {"rev-vdW-DF2": 0.83, "r²SCAN+rVV10": 0.76, "optB88-vdW": 0.86, "RPBE": 1.06, "range": "0.30 eV, 34% of their mean size (0.10 eV without RPBE)"}, "reaction_energy_eV": {"rev-vdW-DF2": 0.27, "r²SCAN+rVV10": 0.03, "optB88-vdW": 0.38, "RPBE": 0.77, "range": "0.74 eV, 204% of their mean size (0.35 eV without RPBE)", "signs": "too near zero to tell"}, "rates": {"about": "By transition-state theory, at kT/h over the highest in free energy of the top and the two sides, with no tunnelling, diffusion or count of equivalent paths. Where two fragments meet, a constant is per site, and is to be multiplied by both coverages. The adsorbate's atoms vibrate harmonically on a rigid slab, with imaginary modes and those under 50 cm⁻¹ raised to that, which understates the entropy of what is loosely bound.", "°C": [200, 300, 400], "forward": {"rev-vdW-DF2_zero_point_change_to_the_top_eV": -0.15, "rev-vdW-DF2_prefactor_over_the_top_at_300_°C_per_s": "1.1e+12", "log10_rate_constant_per_s": {"rev-vdW-DF2": [4.8, 6.1, 7.0], "r²SCAN+rVV10": [5.5, 6.6, 7.5], "optB88-vdW": [4.5, 5.8, 6.8], "RPBE": [2.3, 4.0, 5.2], "range": [3.2, 2.6, 2.3], "range_without_RPBE": [1.0, 0.8, 0.7]}}, "backward": {"rev-vdW-DF2_zero_point_change_to_the_top_eV": -0.07, "rev-vdW-DF2_prefactor_over_the_top_at_300_°C_per_s": "8.7e+12", "log10_rate_constant_per_s": {"rev-vdW-DF2": [7.8, 8.7, 9.3], "r²SCAN+rVV10": [5.9, 7.2, 8.0], "optB88-vdW": [8.7, 9.4, 9.9], "RPBE": [10.6, 11.0, 11.3], "range": [4.7, 3.8, 3.3], "range_without_RPBE": [2.8, 2.2, 1.9]}}}, "in_rev-vdW-DF2": {"apart": {"CH3CH(CH3)NCHCNC(CH3)CH3*": "N to 1 Ni; C to 2 Ni; C to 1 Ni; N to 2 Ni", "O*": "O to 3 Ni", "CH3CH(CH3)NCHCNC(CH2)CH3*": "C to 2 Ni (×2); C to 1 Ni (×2); N to 1 Ni; N to 2 Ni", "OH*": "O to 3 Ni"}, "along_the_path": {"before": {"eV_against_the_top_on_the_structures_mesh": -0.89, "parting_C6–H9_Å": 1.11, "forming_H9–O25_Å": 2.75, "bonded": "N to 1 Ni; C to 2 Ni; C to 1 Ni; N to 2 Ni; O to 3 Ni"}, "top": {"eV_against_the_top_on_the_structures_mesh": 0.0, "parting_C6–H9_Å": 1.49, "forming_H9–O25_Å": 1.16, "bonded": "N to 1 Ni; C to 2 Ni; C to 1 Ni; N to 2 Ni; O to 3 Ni"}, "after": {"eV_against_the_top_on_the_structures_mesh": -0.12, "parting_C6–H9_Å": 2.26, "forming_H9–O25_Å": 0.99, "bonded": "N to 1 Ni; C to 2 Ni; C to 1 Ni; N to 2 Ni; O to 3 Ni"}}, "at_the_top": {"bonds_to_the_slab_Å": {"N10–Ni(s)": [1.92], "C11–Ni(s)": [1.88, 1.97], "C12–Ni(s)": [2.08], "N14–Ni(s)": [1.94, 1.98], "O25–Ni(s)": [1.9, 1.91, 1.97]}, "own_bonds_Å": {"C1–C5": 1.5, "C5–C6": 1.4, "C5–N10": 1.35, "N10–C11": 1.39, "C11–C12": 1.43, "C12–N14": 1.41, "N14–C15": 1.5, "C15–C17": 1.53, "C15–C21": 1.53, "H9–O25": 1.16}, "bader_charge_e": -1.35, "bader_charges_e": {"C1": 0.02, "C5": 0.5, "C6": -0.15, "N10": -1.14, "C11": 0.15, "C12": 0.28, "N14": -0.98, "C15": 0.31, "C17": 0.01, "C21": 0.02, "O25": -1.01}, "work_function_eV": {"clean": 5.34, "with_it": 4.25}, "d_band_centre_of_the_bonded_atoms_when_clean_eV": -1.46, "moment_of_the_cell_μB": {"clean": 64.57, "with_it": 62.68}, "largest_move_of_a_slab_atom_Å": 0.16, "wavenumbers_cm-1": "1112i 70 77 80 94 113 160 165 193 201 219 228 235 248 280 312 334 370 386 398 437 452 467 524 541 543 587 649 690 799 824 838 898 906 917 922 958 992 1012 1030 1096 1101 1127 1132 1150 1210 1227 1276 1313 1328 1341 1347 1352 1361 1399 1421 1422 1424 1431 1441 1447 1516 2826 2931 2932 2938 2978 2991 2995 3003 3005 3007 3013 3046 3098", "structure_Å": "C1 0.00 0.00 3.83; H2 0.92 -0.05 3.23; H3 0.09 0.80 4.57; H4 -0.09 -0.96 4.36; C5 -1.19 0.23 2.93; C6 -2.01 1.35 3.11; H7 -1.98 1.84 4.08; H8 -2.97 1.37 2.58; H9 -1.29 2.31 2.22; N10 -1.34 -0.59 1.88; C11 -0.39 -1.51 1.45; C12 -0.21 -2.82 1.96; H13 -0.83 -3.18 2.80; N14 0.91 -3.60 1.60; C15 1.66 -4.27 2.71; H16 2.45 -4.85 2.21; C17 0.79 -5.25 3.50; H18 0.32 -5.98 2.82; H19 0.00 -4.74 4.07; H20 1.42 -5.79 4.22; C21 2.32 -3.22 3.60; H22 2.98 -3.71 4.33; H23 2.92 -2.53 3.00; H24 1.57 -2.64 4.16; O25 -0.90 2.91 1.30; Ni(s) -2.14 -0.54 0.13; Ni(s) -0.94 -2.75 0.02; Ni(s) 0.50 -0.64 0.03; Ni(s) 0.41 -4.82 0.13; Ni(s) 1.76 -2.77 0.06; Ni(s) 0.44 3.70 0.11; Ni(s) -0.80 1.53 -0.02; Ni(s) -2.11 3.70 0.06"}}, "notes": ["Whatever has over nine atoms other than H is in a wider cell than the rest. Each energy is taken against its own cell's clean slab."], "doubts": ["Some of these results are doubtful; see the notes after them."], "notes_on_the_results": {"doubts": ["CH3CH(CH3)NCHCNC(CH2)CH3* changes the cell's moment by -2.5 μB in rev-vdW-DF2, but by -0.4 in r²SCAN+rVV10, so their magnetic states may differ.", "The top changes the cell's moment by -1.9 μB in rev-vdW-DF2, but by +0.1 in r²SCAN+rVV10, so their magnetic states may differ."]}, "run_times": ["a search for a fragment's poses with the learned potential PET-MAD (124 atoms): 1,522 s on 16 vCPUs (Intel Xeon).", "a search for a step's saddles with the learned potential PET-MAD (125 atoms): 2,327 s on 16 vCPUs (AMD EPYC).", "rev-vdW-DF2 search for a saddle and its ends in our DFT code, with the learned potential PET-MAD choosing the steps (125 atoms): 3,431 s on 16 vCPUs (AMD EPYC).", "rev-vdW-DF2 relaxation of a slab in our DFT code (100 atoms): 535 s on 16 vCPUs (Intel Xeon).", "rev-vdW-DF2 single point on a slab in our DFT code, with a search for lower electronic states, 3 runs (100 to 125 atoms): 322 to 577 s each on 16 vCPUs (AMD EPYC, Intel Xeon).", "r²SCAN+rVV10 single point on a slab in our DFT code, with a search for lower electronic states, 2 runs (100 to 125 atoms): 732 to 2,586 s each on 16 vCPUs (Intel Xeon).", "optB88-vdW single point on a slab in our DFT code, with a search for lower electronic states, 2 runs (100 to 125 atoms): 526 to 1,859 s each on 16 vCPUs (Intel Xeon).", "RPBE single point on a slab in our DFT code, with a search for lower electronic states, 2 runs (100 to 125 atoms): 389 to 404 s each on 16 vCPUs (AMD EPYC, Intel Xeon).", "searches for saddles and their ends with a learned potential, and not DFT (125 atoms): 26 s on one shared H100.", "rev-vdW-DF2 force constants of an adsorbate by finite differences in our DFT code, 5 runs (125 atoms): 1,141 to 3,069 s each on 16 vCPUs (AMD EPYC, Intel Xeon)."]}